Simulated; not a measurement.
{"formula": "Fe3Ir", "space_group": "P6_3/mmc", "property": "Bader charges", "method": {"name": "r²SCAN, with Bader's analysis of the density", "program": "our DFT code", "known_error": "In our tests on over 100 crystals, our DFT code's and VASP's mean charges of an element differed by 0.01 e in the median, and by about 0.3 e at most, in perchlorates, where our DFT code's match a calculation with all the electrons."}, "notes": ["A Bader charge is not an oxidation state: in a salt it's usually smaller, and in an alloy it also counts how the atoms share the space.", "Our own script averages the atoms' charges, and gives any maximum of the density on a bond between two like atoms of a non-metal or metalloid to those atoms.", "Electrons between the atoms, as in an electride, count as an atom's unless the density has a maximum there.", "The values leave out spin–orbit coupling.", "The remaining notes are on the crystal's structure and ground state.", "r²SCAN puts the magnetic metals Cr, Fe and Co too low in energy beside many of their compounds, so one that has been made can seem unstable, most of all where that element is among its competing phases.", "r²SCAN can give a metal moments that are too large, or that the real one lacks, and can choose the wrong order."], "caution": "The crystal's structure or ground state is in some doubt; see the notes after the results.", "values": {"mean_charges_e": {"Fe": 0.4, "Ir": -1.2}, "mean_basin_volumes_Å3": {"Fe": 10.6, "Ir": 18.4}}, "structure": {"cell": {"a": 5.188, "c": 4.31}, "sites": [["Fe", "6h", 0.8323, 0.6646, 0.25], ["Ir", "2c", "1/3", "2/3", 0.25]], "relaxed_in": "r²SCAN", "starting_structure": "a calculated one from the Open Quantum Materials Database"}, "ground_state": {"method": "r²SCAN", "program": "our DFT code", "energy_above_hull_meV_per_atom": 167, "magnetic_order": "antiferromagnetic"}, "notes_on_the_results": {"notes": ["The remaining notes are on the crystal's structure and ground state.", "The crystal lies 167 meV per atom above another structure of this formula, one built by analogy with a form of Fe₃Co, in space group P4/mmm.", "In its magnetic order, a distortion strains the crystal by up to 2.3% and shifts atoms by up to 0.05 Å, which is averaged out in the structure that is given."]}, "run_times": {"this_property": ["Our DFT code, r²SCAN single point with Bader charges (16 atoms, 448 k-points, spin-polarised): 60 s on 16 vCPUs (Intel Xeon)."]}}